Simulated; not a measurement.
{"formula": "RbNaCaCl4", "space_group": "Imma", "property": "effective masses", "method": {"name": "r²SCAN+rVV10 without spin–orbit coupling or phonons, as the bare bands' conductivity masses, averaged over each edge's carriers at 300 K", "program": "The DFT code and BoltzTraP2 26.3.1", "known_error": "We have no test on bands as narrow as its holes', whose masses depend strongly on the functional, and whose real carriers often hop as small polarons, while in our tests the electrons' masses of 12 semiconductors were 8% off HSE06's."}, "notes": ["A carrier's mass is the harmonic mean over directions.", "The distance to the next band is the least at one k-point, among the states within 0.1 eV of the edge.", "Coordinates of k are in the reciprocal axes of the conventional cell.", "The remaining notes are on the crystal's structure and ground state.", "The gap of a halide in r²SCAN+rVV10 is typically 25 to 35% too narrow, by our tests."], "values": {"electron_mass_mₑ": 0.5, "electron_masses_by_direction_mₑ": {"along c": 0.5, "along a": 0.5, "along b": 0.52}, "electron_density_of_states_mass_mₑ": 0.5, "effective_density_of_conduction_states_at_300_K_per_cm3": 8.8e+18, "conduction_bottom_at": "Γ", "distance_to_the_next_conduction_band_eV": 0.81, "hole_mass_mₑ": 4.5, "hole_masses_by_direction_mₑ": {"along b": 3.9, "along c": 4.2, "along a": 5.7}, "hole_density_of_states_mass_mₑ": 4.8, "effective_density_of_valence_states_at_300_K_per_cm3": 2.7e+20, "valence_top_at": "zone-boundary point k = (0, 0, 1)", "distance_to_the_next_valence_band_eV": 0.0}, "structure": {"cell": {"a": 8.075, "b": 7.806, "c": 13.737}, "sites": [["Rb", "4e", 0, 0.25, 0.6081], ["Na", "4a", 0, 0, 0], ["Ca", "4c", 0.25, 0.25, 0.25], ["Cl", "8h", 0, 0.0147, 0.2253], ["Cl", "8i", 0.2357, 0.25, 0.0512]], "relaxed_in": "r²SCAN+rVV10", "starting_structure": "a calculated one from the Alexandria database"}, "ground_state": {"method": "r²SCAN+rVV10", "program": "dft", "energy_above_hull_meV_per_atom": 92, "magnetic_order": "none"}, "run_times": {"this_property": ["r²SCAN+rVV10 single point with band energies, 5 runs (14 atoms, 3×3×3 k-mesh): from 14 s (bands at 30 k-points) to 35 s (bands at 320 k-points) on 16 vCPUs (Intel Xeon), summing to 2.2 min.", "BoltzTraP2, band interpolation and Boltzmann transport (14 atoms, 8 bands, 311 irreducible k-points): 3 s on 4 vCPUs (AMD EPYC).", "Together these used 36 vCPU-minutes."]}}